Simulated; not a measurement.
{"formula": "Y2FeAl4Ge2", "space_group": "I4/mmm", "property": "magnetic moments under pressure", "method": {"name": "r²SCAN, from cells of slightly less and more volume with the shape and atoms relaxed, at 0 K", "program": "dft", "known_error": "In our tests of r²SCAN on three strongly magnetic metals, the net moment's fall with pressure was within 12% of the measured one in two of them, but three times too small in YFe₂, and in 29 crystals whose d ln m/d ln V was 1 or more, another meta-GGA found no magnetic order in half, and typically differed by a factor of two in the rest."}, "notes": ["The remaining notes are on the crystal's structure and ground state.", "r²SCAN can give a metal moments that are too large, or that the real one lacks, and can choose the wrong order."], "structure": {"cell": {"a": 4.13, "c": 19.572}, "sites": [["Y", "4e", 0, 0, 0.1835], ["Fe", "2a", 0, 0, 0], ["Al", "8g", 0, 0.5, 0.0656], ["Ge", "4e", 0, 0, 0.3364]], "relaxed_in": "r²SCAN", "starting_structure": "a calculated one from the Materials Cloud three-dimensional crystals database, as copied in the data set Massive Atomic Diversity"}, "values": {"log_moment_slope_with_log_volume": 2.74, "hydrostatic_bulk_modulus_GPa": 91.4}, "ground_state": {"method": "r²SCAN", "program": "dft", "energy_above_hull_meV_per_atom": 0, "magnetic_order": "antiferromagnetic"}, "notes_on_the_results": {"notes": ["With 2% less and more volume (steps of 0.02 in ln V), and the shape and atoms relaxed, in the same magnetic order, the pressure changes by +1.91 and −1.75 GPa, which is a bulk modulus of 91.4 GPa. Each 1% of volume changes a by 0.34% and c by 0.33%.", "The integral of the spin density's size, which is 0.19 μB per atom, changes by −5.53% when squeezed and by +5.44% when stretched, so d ln m/d ln V is 2.74."]}, "run_times": {"this_property": ["r²SCAN relaxation in a fixed cell, 6 runs (18 atoms, 280 k-points, spin-polarised): from 64 s (3 steps) to 4.2 min (4 steps) on 16 vCPUs, summing to 14 min."]}}